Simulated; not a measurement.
{"formula": "K3Ga3As4", "space_group": "Pnna", "property": "band gap", "method": {"name": "HSE06, without phonons or spin–orbit coupling, but for the values that name the coupling", "program": "dft", "known_error": "In our tests on 150 semiconductors to which it gave 1 to 4 eV, HSE06 missed the measured gap by 0.3 eV on average, and was up to about 1 eV too narrow in ionic ones."}, "notes": ["In our tests on 16 gaps under 4 eV, HSE06 with the coupling was 0.2 eV narrower than measured on average, and it can be 1 eV narrower in an ionic crystal."], "structure": {"cell": {"a": 6.614, "b": 14.84, "c": 10.632}, "sites": [["K", "4c", 0.25, 0, 0.079], ["K", "8e", 0.0636, 0.0936, 0.62], ["Ga", "4d", 0.3113, 0.25, 0.25], ["Ga", "8e", 0.0952, 0.7165, 0.611], ["As", "8e", 0.0439, 0.136, 0.3065], ["As", "8e", 0.0439, 0.1756, 0.905]], "relaxed_in": "r²SCAN+rVV10", "starting_structure": "a measured one from the Crystallography Open Database"}, "values": {"band_gap_eV": 1.78, "gap_type": "direct", "valence_top_at": "Γ", "conduction_bottom_at": "Γ", "least_direct_gap_eV": 1.78, "band_gap_with_spin_orbit_eV": 1.7}, "ground_state": {"method": "r²SCAN+rVV10", "program": "dft", "energy_above_hull_meV_per_atom": 0, "band_gap_eV": 1.49, "magnetic_order": "none"}, "notes_on_the_results": {"notes": ["The gap with spin–orbit coupling is HSE06's, less the 0.08 eV that the coupling takes from the gap in r²SCAN on this structure."]}, "run_times": {"this_property": ["HSE06 single point with band energies (40 atoms, 6 k-points, bands at 7 k-points): 82 s on 32 vCPUs (Intel Xeon).", "r²SCAN single point (40 atoms, 12 k-points): 26 s on 4 vCPUs (AMD EPYC).", "r²SCAN single point (40 atoms, 40 k-points): 17 s on 16 vCPUs (Intel Xeon).", "r²SCAN single point with band energies, 2 runs (40 atoms, 12 k-points): 7 s (bands at 4 k-points) and 24 s (bands at 39 k-points) on 16 vCPUs (AMD EPYC).", "r²SCAN+SOC single point with band energies (40 atoms, 12 k-points, with a search for the band edges over many further k-points): 39 s on 16 vCPUs (AMD EPYC).", "Together these used 69 vCPU-minutes.", "Of these, the runs added for a study of the band edges with spin–orbit coupling (methods run: r²SCAN, r²SCAN+SOC) used 25 vCPU-minutes.", "A calculation may also rest on runs that weren't added for it."]}}